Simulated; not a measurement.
{"formula": "C16H18CuN4O12", "space_group": "P-1", "property": "band gap", "method": {"name": "HSE06, without phonons or spin–orbit coupling", "program": "dft", "known_error": "In our tests on nine magnetic oxides of copper, HSE06's gap was always wider than the measured one, by 1.4 eV on average."}, "notes": ["Excitations within a partly filled d shell can absorb light far below this gap.", "Coordinates of k are in the reciprocal axes of the conventional cell.", "The remaining notes are on the crystal's structure and ground state.", "r²SCAN binds monovalent Cu in oxides too weakly against divalent Cu and the metal, by about 0.1 eV for each Cu atom in our test against measurement. So it makes Cu₂O unstable against CuO and Cu, though the real one is stable.", "r²SCAN+rVV10 can choose the wrong magnetic order, or give one to a crystal that really has none."], "caution": "The crystal's structure or ground state is in some doubt; see the notes after the results.", "structure": {"cell": {"a": 6.648, "b": 6.611, "c": 10.76, "alpha": 77.11, "beta": 75.33, "gamma": 82.01}, "sites": [["N", "2i", 0.3276, 0.3559, 0.1215], ["N", "2i", 0.4271, 0.7881, 0.4619], ["H", "2i", 0.0776, 0.4108, 0.8529], ["H", "2i", 0.0892, 0.3482, 0.499], ["H", "2i", 0.1528, 0.8213, 0.6009], ["H", "2i", 0.2407, 0.3872, 0.052], ["H", "2i", 0.2925, 0.2902, 0.8776], ["H", "2i", 0.2928, 0.2362, 0.6737], ["H", "2i", 0.3278, 0.7056, 0.7865], ["H", "2i", 0.3409, 0.8393, 0.3893], ["H", "2i", 0.471, 0.2789, 0.0972], ["Cu", "1a", 0, 0, 0], ["C", "2i", 0.1085, 0.9532, 0.2307], ["C", "2i", 0.2401, 0.3967, 0.2395], ["C", "2i", 0.2567, 0.3174, 0.473], ["C", "2i", 0.2996, 0.8594, 0.1391], ["C", "2i", 0.3187, 0.7757, 0.5862], ["C", "2i", 0.3643, 0.3325, 0.3424], ["C", "2i", 0.3653, 0.2562, 0.5703], ["C", "2i", 0.4203, 0.7138, 0.6874], ["O", "2i", 0.0469, 0.9731, 0.8189], ["O", "2i", 0.0612, 0.4838, 0.2688], ["O", "2i", 0.117, 0.9526, 0.3448], ["O", "2i", 0.1488, 0.3327, 0.9208], ["O", "2i", 0.2795, 0.8639, 0.0241], ["O", "2i", 0.4536, 0.7866, 0.1851]], "relaxed_in": "r²SCAN+rVV10", "starting_structure": "a measured one from the Crystallography Open Database"}, "values": {"band_gap_eV": 3.32, "gap_type": "direct", "valence_top_at": "zone-boundary point k = (0.5, 0, 0)", "conduction_bottom_at": "zone-boundary point k = (0.5, 0, 0)", "least_direct_gap_eV": 3.32, "sizes_of_the_largest_moments_within_atomic_spheres_μB": {"Cu": 0.77}}, "ground_state": {"method": "r²SCAN+rVV10", "program": "dft", "energy_above_hull_meV_per_atom": 159, "band_gap_eV": 1.34, "magnetic_order": "ferromagnetic", "kind_of_order_is_decided_in_this_method": false}, "notes_on_the_results": {"notes": ["Both edges belong to the majority spin.", "The valence bands are as high at the zone-boundary point k = (0.5, 0.5, 0), to within 0.01 eV.", "The remaining notes are on the crystal's structure and ground state.", "Its volume ends 7% smaller than in the measured structure from which it began. The calculation leaves out thermal and zero-point expansion.", "The magnetic order is undecided, since the lowest states are too close to rank with confidence."]}, "run_times": {"this_property": ["HSE06 single point with band energies (51 atoms, 18 k-points, bands at 7 k-points, spin-polarised): 38 s on 16 vCPUs (AMD EPYC)."]}}